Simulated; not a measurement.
{"formula": "Hg2ZrS2", "space_group": "P-3m1", "property": "effective masses", "method": {"name": "r²SCAN+rVV10 without spin–orbit coupling or phonons, as the bare bands' conductivity masses, averaged over each edge's carriers at 300 K", "program": "The DFT code and BoltzTraP2 26.3.1", "known_error": "In our tests against HSE06 with spin–orbit coupling, r²SCAN's mean masses were 8% off for the electrons of 12 semiconductors and 13% off for the holes of nine, which were mostly too light."}, "notes": ["A carrier's mass is the harmonic mean over directions.", "The distance to the next band is the least at one k-point, among the states within 0.1 eV of the edge.", "Coordinates of k are in the reciprocal axes of the conventional cell."], "caution": "Some of these results are doubtful; see the notes after them.", "values": {"electron_mass_mₑ": 0.44, "electron_masses_by_direction_mₑ": {"in the ab plane": 0.32, "along c": 1.8}, "electron_density_of_states_mass_mₑ": 1.4, "effective_density_of_conduction_states_at_300_K_per_cm3": 4.4e+19, "conduction_bottom_at": "M", "distance_to_the_next_conduction_band_eV": 1.73, "hole_mass_mₑ": 0.56, "hole_masses_by_direction_mₑ": {"in the ab plane": 0.47, "along c": 0.85}, "hole_density_of_states_mass_mₑ": 6.8, "effective_density_of_valence_states_at_300_K_per_cm3": 4.5e+20, "valence_top_at": "near k = (0.26, 0.27, 0.48)", "distance_to_the_next_valence_band_eV": 0.96}, "structure": {"cell": {"a": 3.618, "c": 11.072}, "sites": [["Hg", "2d", "1/3", "2/3", 0.387], ["Zr", "1a", 0, 0, 0], ["S", "2d", "1/3", "2/3", 0.8663]], "relaxed_in": "r²SCAN+rVV10", "starting_structure": "a calculated one from the Alexandria database"}, "ground_state": {"method": "r²SCAN+rVV10", "program": "dft", "energy_above_hull_meV_per_atom": 40, "magnetic_order": "none"}, "notes_on_the_results": {"notes": ["The valence band comes within 0.02 eV of its top at a point near k = (0.04, 0.39, 0.46) too.", "HSE06 puts a band edge in another valley, so the masses may differ from these.", "The remaining notes are on the crystal's structure and ground state.", "The crystal's relaxation began in space group C2/m with 5 atoms in the primitive cell, and ended within 0.03 Å of the higher symmetry of space group P-3m1.", "In r²SCAN+rVV10, a gap as narrow as this crystal's is often half the real one, or less."]}, "run_times": {"this_property": ["r²SCAN+rVV10 single point with band energies, 2 runs (5 atoms, 200 k-points): 9 s (bands at 1 k-point) and 23 s (bands at 138 k-points) on 4 vCPUs (Intel Xeon).", "r²SCAN+rVV10 single point with band energies, 4 runs (5 atoms, 200 k-points): from 9 s (bands at 288 k-points) to 14 s (bands at 320 k-points) on 16 vCPUs, summing to 43 s.", "BoltzTraP2, band interpolation and Boltzmann transport (5 atoms, 2 bands, 645 irreducible k-points): 10 s on 4 vCPUs (AMD EPYC).", "Together these used 14 vCPU-minutes."]}}